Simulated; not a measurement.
{"formula": "VSb2O5", "space_group": "C2/c", "property": "relaxed structure and formation energy", "method": {"name": "r²SCAN+U (U = 1 eV on V)", "program": "dft", "known_error": "On oxides and halides with a U in our tests, it missed measured formation enthalpies by 0.03 eV per atom and volumes by 1% on average. Its competing phases and elements may have used any of our builds. Put on one zero, their energies agreed within 0.13 meV per atom in nine of ten, but about one magnetic run in fifty ended in another state."}, "notes": ["A learned potential took the relaxation's first steps, and DFT finished it. No distortion of lower symmetry was looked for, except any that an order of spins or orbitals brings, so the crystal may be unstable against one.", "The values with spin–orbit coupling rest on a further run, with no atom moved and the spins started along c. All the others leave it out.", "The hull is built from a list of measured and predicted phases of these elements, in the same method. Most of those were relaxed by a learned potential and then loosely by DFT, which in a few left the potential's cell as it was.", "The energies of the metals with a U, and of O₂, F₂ and Cl₂, each have a shift that is fitted to measured formation enthalpies.", "A label such as O1 counts that element's sites, in the structure's order.", "The formation energy is relative to V's fitted energy, rhombohedral Sb and O₂'s fitted energy.", "Its gap is called direct or indirect in the zone of the magnetic cell, which is twice as large as the crystal's primitive cell and folds its bands.", "In our tests on six oxides and oxyhalides of Ti or V with one d electron, the gap in r²SCAN with a U was 0.1 to 0.7 eV too narrow in three, but about 0.8 too wide in the three whose measured gaps are only 0.1 to 0.2 eV.", "r²SCAN+U can choose the wrong magnetic order, or give one to a crystal that really has none.", "A U can give moments to a compound with one d electron that really has none, as it does the metal SrVO₃, and VO₂, whose ions really pair."], "caution": "Some of these results are doubtful; see the notes after them.", "structure": {"cell": {"a": 18.068, "b": 4.887, "c": 5.511, "beta": 95.34}, "sites": [["V", "4e", 0, 0.1297, 0.25], ["Sb", "8f", 0.161, 0.2182, 0.6516], ["O", "4e", 0, 0.4563, 0.25], ["O", "8f", 0.0708, 0.0006, 0.0239], ["O", "8f", 0.2055, 0.09, 0.3528]], "relaxed_in": "r²SCAN+U (U = 1 eV on V)", "before_relaxation": {"source": "a measured one from the Crystallography Open Database", "space_group": "C2/c", "cell": {"a": 17.989, "b": 4.792, "c": 5.5, "beta": 95.15}, "sites": [["V", "4e", 0, 0.1284, 0.25], ["Sb", "8f", 0.1613, 0.2203, 0.6514], ["O", "4e", 0, 0.4588, 0.25], ["O", "8f", 0.0717, 0.0044, 0.022], ["O", "8f", 0.2062, 0.0858, 0.3512]]}}, "values": {"formation_energy_eV_per_atom": -1.867, "energy_above_hull_meV_per_atom": 15, "band_gap_eV": 2.35, "gap_is_direct": false, "least_direct_gap_eV": 2.42, "density_g_per_cm3": 5.13, "volume_Å3_per_atom": 15.14, "magnetic_order": "antiferromagnetic", "kind_of_order_is_decided_in_this_method": true, "net_moment_μB_per_formula_unit": 0.0, "formation_energy_with_spin_orbit_eV_per_atom": -1.858, "band_gap_with_spin_orbit_eV": 2.33, "dimensions_of_bonding": 3, "is_polar": false, "nearest_neighbours_Å": {"V–O": 1.6, "Sb–O": 1.99}, "neighbours": {"V": "5 O (1 at 1.60, 2 at 1.97 and 2 at 1.99 Å) [VO₅ square pyramid]", "Sb": "4 O (3 at 1.99 to 2.02 and 1 at 2.59 Å) [SbO₃ trigonal pyramid; 1 more O at 2.94 Å]", "O1": "1 V at 1.60 Å", "O2": "2 V at 1.97 and 1.99 Å and 1 Sb at 2.02 Å", "O3": "3 Sb (1 at 1.99, 1 at 2.00 and 1 at 2.59 Å, the nearest two 121° apart)"}, "shortest_distances_of_other_pairs_Å": {"V–V": 3.03, "V–Sb": 3.46, "Sb–Sb": 3.48}, "lowest_mixture_of_other_formulas": [{"formula": "VSbO4", "space_group": "I4_1md", "share_of_atoms": 0.75, "formation_energy_eV_per_atom": -2.094, "structure_is_from": "the Materials Project"}, {"formula": "Sb2O3", "space_group": "Fd-3m", "share_of_atoms": 0.208, "formation_energy_eV_per_atom": -1.495, "structure_is_from": "the Materials Project"}, {"formula": "Sb", "share_of_atoms": 0.042}], "energy_above_that_mixture_meV_per_atom": 15}, "measured": ["Measured at an unlisted temperature: a = 17.989 Å, b = 4.792 Å, c = 5.500 Å and β = 95.15° (Szymański, The Canadian Mineralogist 18, 333, 1980; COD 9004154). The relaxed volume is 2.6% larger. In the measured cell, the relaxed fractional coordinates put every atom within 0.03 Å of its measured place.", "Measured: density 5.26 g/cm³ (stibivanite-2M, calculated from X-ray cell).", "Measured: volume 14.76 Å³/atom (diffraction)."], "notes_on_the_results": {"notes": ["Through its 5 O, V shares edges with 2 V, and corners with 4 Sb. Through its 4 O, Sb shares an edge with 1 Sb, and corners with 2 V and 4 Sb (Sb–O–Sb 121 to 127°).", "Another structure of this formula, a measured one (COD 9004207) in space group Pnma, is level with the crystal, and has nearly the same volume.", "The relaxed crystal is itself among the listed phases, one from the Materials Project, and the Materials Project or the COD lists a sample in its space group.", "Occupations of the d shells' natural orbitals, out of 1 for each spin, with U = 1 eV on V: V, majority 0.98, 0.37, 0.31, 0.30, 0.23 and minority 0.32, 0.25, 0.24, 0.22, 0.07.", "The electrons with a U may settle in several states, and this is the lowest that a search found in this cell."]}, "run_times": {"relaxation_and_ground_state": ["r²SCAN+U single point, 8 runs (16 atoms): from 8 s (30 k-points, light settings) to 14 s (30 k-points, spin-polarised, light settings) on 4 vCPUs (AMD EPYC), summing to 85 s.", "r²SCAN+U single point, 9 runs (32 atoms, spin-polarised, light settings): from 5 s (16 k-points) to 12 s (24 k-points) on 16 vCPUs (AMD EPYC), summing to 68 s.", "r²SCAN+U search for the lowest filling of the orbitals, 2 runs (spin-polarised, light settings): 10 s (16 atoms, 15 k-points) and 12 s (32 atoms, 6 k-points) on 4 vCPUs (AMD EPYC).", "r²SCAN+U relaxation, 4 runs (spin-polarised): from 16 s (16 atoms, 36 k-points, 10 steps) to 29 s (32 atoms, 24 k-points, 8 steps) on 16 vCPUs (AMD EPYC), summing to 85 s.", "r²SCAN+U single point with band energies, 4 runs (32 atoms, spin-polarised): from 15 s (12 k-points, bands at 15 k-points) to 78 s (80 k-points, bands at 107 k-points) on 16 vCPUs (AMD EPYC), summing to 2.8 min.", "r²SCAN+U+SOC single point with band energies (32 atoms, 12 k-points, bands at 15 k-points): 4.7 min on 16 vCPUs (AMD EPYC).", "Together these used 2.8 vCPU-hours."]}}